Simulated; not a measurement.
{"formula": "Ta3WSeS7", "space_group": "R3m", "property": "relaxed structure and formation energy", "method": {"name": "r²SCAN+rVV10", "program": "dft", "known_error": "On layered crystals in our tests, it missed measured formation enthalpies by 0.08 eV per atom and volumes by 1.9% on average. Its competing phases and elements may have used any of our builds. Put on one zero, their energies agreed within 0.13 meV per atom in nine of ten, but about one magnetic run in fifty ended in another state."}, "notes": ["The values with spin–orbit coupling rest on a further run, with no atom moved and the spins started along c. All the others leave it out.", "The hull is built from a list of measured and predicted phases of these elements, in the same method. Most of those were relaxed by a learned potential and then loosely by DFT, which in a few left the potential's cell as it was.", "In our tests the cohesive energies of 22 transition metals missed by 0.4 eV per atom on average, and a compound carries its elements' errors in proportion.", "The states at the Fermi level are averaged over about 0.1 eV.", "A label such as Ta1 counts that element's sites, in the structure's order.", "The formation energy is relative to bcc Ta, bcc W, trigonal Se and orthorhombic S₈.", "Our list of phases has no other structure of this formula, so none was compared."], "caution": "Some of these results are doubtful; see the notes after them.", "structure": {"cell": {"a": 3.305, "c": 74.24}, "sites": [["Ta", "3a", 0, 0, 0], ["Ta", "3a", 0, 0, 0.2503], ["Ta", "3a", 0, 0, 0.5007], ["W", "3a", 0, 0, 0.7483], ["Se", "3a", 0, 0, 0.4376], ["S", "3a", 0, 0, 0.1463], ["S", "3a", 0, 0, 0.1884], ["S", "3a", 0, 0, 0.3948], ["S", "3a", 0, 0, 0.6456], ["S", "3a", 0, 0, 0.6877], ["S", "3a", 0, 0, 0.8959], ["S", "3a", 0, 0, 0.938]], "relaxed_in": "r²SCAN+rVV10", "before_relaxation": {"source": "a calculated one, made by putting other elements into a structure from the Materials Project or the Crystallography Open Database and relaxing it with the learned potential PET-OMat", "space_group": "R3m", "cell": {"a": 3.318, "c": 81.807}, "sites": [["Ta", "3a", 0, 0, 0], ["Ta", "3a", 0, 0, 0.2519], ["Ta", "3a", 0, 0, 0.5046], ["W", "3a", 0, 0, 0.7509], ["Se", "3a", 0, 0, 0.4383], ["S", "3a", 0, 0, 0.1521], ["S", "3a", 0, 0, 0.1904], ["S", "3a", 0, 0, 0.3991], ["S", "3a", 0, 0, 0.6475], ["S", "3a", 0, 0, 0.6859], ["S", "3a", 0, 0, 0.8994], ["S", "3a", 0, 0, 0.9377]]}}, "values": {"formation_energy_eV_per_atom": -1.092, "energy_above_hull_meV_per_atom": 13, "cohesive_energy_eV_per_atom": 5.9, "band_gap_eV": 0.0, "states_at_fermi_level_per_eV_per_atom": 0.47, "unenhanced_sommerfeld_coefficient_mJ_per_K2_per_mol_of_atoms": 1.12, "density_g_per_cm3": 7.31, "volume_Å3_per_atom": 19.5, "magnetic_order": "ferromagnetic", "kind_of_order_is_decided_in_this_method": false, "net_moment_μB_per_formula_unit": 1.93, "formation_energy_with_spin_orbit_eV_per_atom": -1.084, "band_gap_with_spin_orbit_eV": 0.0, "states_at_fermi_level_with_spin_orbit_per_eV_per_atom": 0.46, "dimensions_of_bonding": 2, "is_polar": true, "nearest_neighbours_Å": {"W–S": 2.43, "Ta–S": 2.46, "W–Se": 2.54}, "neighbours": {"Ta1, Ta2 and Ta3": "6 S at 2.46 to 2.47 Å and 6 Ta at 3.30 Å [TaS₆ trigonal prism]", "W": "3 S at 2.43 Å, 3 Se at 2.54 Å and 6 W at 3.30 Å [WS₃Se₃ trigonal prism]", "Se": "3 W at 2.54 Å", "S1, S2, S4, S5, S6 and S7": "3 Ta at 2.46 to 2.47 Å", "S3": "3 W at 2.43 Å"}, "lowest_mixture_of_other_formulas": [{"formula": "Ta27S50", "space_group": "P1", "share_of_atoms": 0.535, "formation_energy_eV_per_atom": -1.245, "structure_is_from": "the Materials Project"}, {"formula": "WS2", "space_group": "P6_3/mmc", "share_of_atoms": 0.25, "formation_energy_eV_per_atom": -0.916, "structure_is_from": "the Materials Project"}, {"formula": "TaSe3", "space_group": "P2_1/m", "share_of_atoms": 0.111, "formation_energy_eV_per_atom": -0.762, "structure_is_from": "the Materials Project"}, {"formula": "TaS2", "space_group": "P6_3/mmc", "share_of_atoms": 0.104, "formation_energy_eV_per_atom": -1.209, "structure_is_from": "the Materials Project"}], "energy_above_that_mixture_meV_per_atom": 13}, "notes_on_the_results": {"notes": ["DFT reaches this structure both by itself and after a learned potential has taken the relaxation's first steps. No distortion of lower symmetry was looked for, except any that an order of spins or orbitals brings, so the crystal may be unstable against one.", "The crystal's relaxation moved far from the starting structure.", "Through its 6 S, each Ta shares edges with 6 Ta. Through its 3 Se and 3 S, W shares edges with 6 W.", "The strongest bonds, judged by their lengths, form layers, and the shortest contact between those is S–S at 3.56 Å.", "The magnetic order is undecided, since the lowest states are too close to rank with confidence. DFT often gives a metal weak moments that the real one lacks, so this one's may not be real."]}, "run_times": {"relaxation_and_ground_state": ["The learned potential PET-MAD, first guess at the structure, which DFT may not use (12 atoms): 15 s on 4 vCPUs (Intel Xeon).", "r²SCAN+rVV10 single point, 7 runs (12 atoms): from 11 s (169 k-points, light settings) to 26 s (121 k-points, spin-polarised, light settings) on 4 vCPUs (AMD EPYC), summing to 2.2 min.", "r²SCAN+rVV10 single point, 21 runs (spin-polarised, light settings): from 9 s (12 atoms, 196 k-points) to 69 s (24 atoms, 196 k-points) on 16 vCPUs (AMD EPYC), summing to 10 min.", "r²SCAN+rVV10 relaxation, 7 runs (spin-polarised): from 15 s (12 atoms, 64 k-points, 6 steps) to 55 s (24 atoms, 256 k-points, 4 steps) on 16 vCPUs (AMD EPYC), summing to 3.9 min.", "r²SCAN+rVV10 single point with band energies (12 atoms, 512 k-points, bands at 114 k-points, spin-polarised): 47 s on 16 vCPUs (AMD EPYC).", "r²SCAN+rVV10 single point with density of states (12 atoms, 100 k-points, 800-point k-mesh for the density of states, spin-polarised): 19 s on 16 vCPUs (AMD EPYC).", "r²SCAN+rVV10+SOC single point with density of states (12 atoms, 100 k-points, 800-point k-mesh for the density of states): 53 s on 16 vCPUs (AMD EPYC).", "Together these used 4.5 vCPU-hours."]}}